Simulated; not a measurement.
{"formula": "Ca6Pt5", "space_group": "Immm", "property": "plasma frequency and Fermi velocity", "method": {"name": "r²SCAN", "program": "The DFT code and BoltzTraP2 26.3.1", "known_error": "In our tests on 28 metals, its plasma frequencies missed the measured ones by 13% in the median and were mostly too high, most of all in the magnets Fe and FeSn, at 1.7 and 2.6 times the measured."}, "notes": ["BoltzTraP2 interpolated the bands from 7201 irreducible k-points. The sums over the Fermi surface are at 300 K, without spin–orbit coupling. The plasma frequency is Drude's, unscreened. All electrons are taken to have one mean free path λ, which isn't calculated. Correlations that make electrons heavier are left out."], "structure": {"cell": {"a": 4.89, "b": 6.973, "c": 14.688}, "sites": [["Ca", "4g", 0, 0.2483, 0], ["Ca", "8l", 0, 0.2509, 0.3317], ["Pt", "2b", 0, 0.5, 0.5], ["Pt", "4i", 0, 0, 0.1662], ["Pt", "4j", 0.5, 0, 0.3337]], "relaxed_in": "r²SCAN", "starting_structure": "a calculated one from the Alexandria database"}, "values": {"plasma_frequency_eV": 3.3, "rms_fermi_velocity_1e5_m_per_s": 5.96, "resistivity_times_mean_free_path_1e-16_ohm_m2": 28.7, "lowest_plasma_frequency_eV": 3.21, "highest_plasma_frequency_eV": 3.41, "resistivity_times_mean_free_path_along_best_axis_1e-16_ohm_m2": 26.1, "resistivity_times_mean_free_path_along_worst_axis_1e-16_ohm_m2": 32.4}, "ground_state": {"method": "r²SCAN", "program": "dft", "energy_above_hull_meV_per_atom": 38, "magnetic_order": "none"}, "notes_on_the_results": {"notes": ["The plasma frequency is 3.41 eV along a, 3.27 along c and 3.21 along b, with a root mean square of 3.30. On their own k-mesh, these sums have 0.27 states per eV and atom at the Fermi level.", "The resistivity times λ is 26.1 × 10⁻¹⁶ Ω m² along a, 28.2 along c and 32.4 along b, with a harmonic mean of 28.7."]}, "run_times": {"this_property": ["r²SCAN single point with band energies, 19 runs (11 atoms, 200 k-points): from 11 s (bands at 65 k-points) to 46 s (bands at 1,029 k-points) on 16 vCPUs (AMD EPYC), summing to 8.9 min.", "BoltzTraP2, band interpolation and Boltzmann transport, 5 runs (11 atoms, 5 bands): from 3 s (65 irreducible k-points) to 34 s (2,428 irreducible k-points) on 4 vCPUs (Intel Xeon), summing to 54 s.", "BoltzTraP2, band interpolation and Boltzmann transport (11 atoms, 5 bands, 7,201 irreducible k-points): 2.4 min on 32 vCPUs (AMD EPYC).", "Together these used 3.7 vCPU-hours."]}}